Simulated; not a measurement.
{"formula": "NaTiSbO5", "space_group": "C2/c", "property": "electric field gradients and quadrupole couplings", "method": {"name": "r²SCAN", "program": "dft", "known_error": "In our tests on 74 crystals, 83 quadrupole couplings of various elements lay typically 10% from the measured ones, and within 25% four times in five, though small ones can be far off."}, "notes": ["The gradients are for atoms at rest. Vzz is the tensor's principal value of largest size. A coupling is the size of eQVzz/h, for the isotope's tabulated quadrupole moment Q (Stone, IAEA, INDC(NDS)-0833, 2021). A site's number counts its element's sites in the structure's order.", "Spin–orbit coupling is left out, which can move the gradients at and beside Sb. In our tests it moved some heavy elements' by next to nothing, and Bi's in Bi₂Se₃ by over half.", "The remaining notes are on the crystal's structure and ground state.", "In a wide-gap oxide of Ti, V, Nb, Ta, Mo or W, the gap in r²SCAN is typically 0 to 15% below the measured edge of absorption, by our tests."], "caution": "Some of these results are doubtful; see the notes after them.", "values": {"sites": {"Na": {"Vzz_1e21_V_per_m2": 1.49, "asymmetry": 0.28, "isotope": "23Na", "quadrupole_coupling_size_MHz": 3.75, "highest_NQR_line_MHz": 1.9}, "Ti": {"Vzz_1e21_V_per_m2": -3.23, "asymmetry": 0.95, "isotope": "49Ti", "quadrupole_coupling_size_MHz": 19.3, "highest_NQR_line_MHz": 3.73}, "Sb": {"Vzz_1e21_V_per_m2": -4.9, "asymmetry": 0.25, "Vzz_axis": "towards a neighbouring O", "isotope": "121Sb", "quadrupole_coupling_size_MHz": 64.4, "highest_NQR_line_MHz": 19.1}, "O1": {"Vzz_1e21_V_per_m2": 12.3, "asymmetry": 0.6, "isotope": "17O", "quadrupole_coupling_size_MHz": 7.64, "highest_NQR_line_MHz": 2.16}, "O2": {"Vzz_1e21_V_per_m2": 7.35, "asymmetry": 0.12, "isotope": "17O", "quadrupole_coupling_size_MHz": 4.55, "highest_NQR_line_MHz": 1.36}, "O3": {"Vzz_1e21_V_per_m2": 7.51, "asymmetry": 0.08, "isotope": "17O", "quadrupole_coupling_size_MHz": 4.65, "highest_NQR_line_MHz": 1.39}}}, "structure": {"cell": {"a": 6.829, "b": 9.169, "c": 7.288, "beta": 113.37}, "sites": [["Na", "4e", 0, 0.3285, 0.25], ["Ti", "4e", 0, 0.6827, 0.25], ["Sb", "4a", 0, 0, 0], ["O", "4e", 0, 0.0772, 0.25], ["O", "8f", 0.1041, 0.1965, 0.6131], ["O", "8f", 0.1996, 0.4378, 0.9206]], "relaxed_in": "r²SCAN", "starting_structure": "a calculated one from the Alexandria database"}, "ground_state": {"method": "r²SCAN", "program": "dft", "energy_above_hull_meV_per_atom": 25, "magnetic_order": "none"}, "notes_on_the_results": {"notes": ["By Löwdin's projections, Sb's p orbital along the axis of Vzz holds 0.58 electrons, and the two across it 0.59 each on average. These counts move charge from anions to cations, so they compare only between sites with like neighbours, and to about 0.03 electron. In our tests an imbalance of under 0.2 electron followed the gradient poorly.", "Where the asymmetry is near 1, Vzz's sign and axis say little."]}, "run_times": {"this_property": ["r²SCAN single point with electric field gradients (16 atoms, 192 k-points): 7 s on 16 vCPUs (Intel Xeon).", "r²SCAN single point (16 atoms, 192 k-points): 11 s on 16 vCPUs (Intel Xeon).", "Together these used 4.8 vCPU-minutes."]}}